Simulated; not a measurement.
{"formula": "Sr2Au6AlSi", "space_group": "R-3m", "property": "electric field gradients and quadrupole couplings", "method": {"name": "r²SCAN", "program": "dft", "known_error": "These runs use's own PAW data, which differ from the ground state's."}, "notes": ["The gradients are for atoms at rest. Vzz is the tensor's principal value of largest size. A coupling is the size of eQVzz/h, for the isotope's tabulated quadrupole moment Q (Stone, IAEA, INDC(NDS)-0833, 2021).", "Spin–orbit coupling is left out, which can move the gradients at and beside Au. In our tests it moved some heavy elements' by next to nothing, and Bi's in Bi₂Se₃ by over half."], "caution": "Some of these results are doubtful; see the notes after them.", "structure": {"cell": {"a": 6.751, "c": 17.265}, "sites": [["Sr", "6c", 0, 0, 0.2852], ["Au", "18h", 0.1427, 0.8573, 0.1099], ["Al", "3a", 0, 0, 0], ["Si", "3b", 0, 0, 0.5]], "relaxed_in": "r²SCAN", "starting_structure": "a calculated one from the Alexandria database"}, "values": {"sites": {"Sr": {"Vzz_1e21_V_per_m2": -1.33, "asymmetry": 0.0, "isotope": "87Sr", "quadrupole_coupling_size_MHz": 9.78, "highest_NQR_line_MHz": 1.63}, "Au": {"Vzz_1e21_V_per_m2": -20.7, "asymmetry": 0.41, "Vzz_axis": "towards a neighbouring Si", "isotope": "197Au", "quadrupole_coupling_size_MHz": 274, "highest_NQR_line_MHz": 141}, "Al": {"Vzz_1e21_V_per_m2": -2.33, "asymmetry": 0.0, "isotope": "27Al", "quadrupole_coupling_size_MHz": 8.25, "highest_NQR_line_MHz": 2.47}, "Si": {"Vzz_1e21_V_per_m2": 2.35, "asymmetry": 0.0}}}, "ground_state": {"method": "r²SCAN", "program": "dft", "energy_above_hull_meV_per_atom": 72, "magnetic_order": "none"}, "notes_on_the_results": {"notes": ["By Löwdin's projections in the DFT code, Au's d orbitals hold 9.67 electrons, and dxy + dx²−y² − (dxz + dyz)/2 − dz² is +0.11, with z along the axis of Vzz. These counts move charge from anions to cations, so they compare only between sites with like neighbours, and to about 0.03 electron. A positive imbalance makes Vzz more positive, but uneven p orbitals, which aren't counted, often outweigh it.", "The gradient at Au is less sure than the known error says. Those of linear gold(I) were 11 to 38% too small, and those of square-planar gold(III) up to 1.9 mm/s off, most of all where the measured one is near zero.", "At Sr, Al and Si, a coarser mesh of k-points may change the gradient by up to a quarter, or by 0.04 × 10²¹ V/m² where it is small."]}, "run_times": {"this_property": ["r²SCAN single point with electric field gradients (10 atoms, 12×12×12 k-mesh): 92 s on 4 vCPUs (Intel Xeon).", "r²SCAN single point with electric field gradients on a coarser k-mesh as a check (10 atoms, 1,024 k-points): 48 s on 4 vCPUs (Intel Xeon).", "r²SCAN single point (10 atoms, 432 k-points): 25 s on 4 vCPUs (AMD EPYC).", "Together these used 11 vCPU-minutes."]}}